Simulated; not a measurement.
{"formula": "Cu9Ga2Al", "space_group": "P4/mmm", "property": "orbital make-up of the electronic states", "method": {"name": "r²SCAN, with Löwdin's projections of the states", "program": "our DFT code", "known_error": "In our tests on 61 crystals, our DFT code and VASP agreed within 0.05 eV on a centre and 1 point on a share nine times in ten, but another choice of orbitals often changes a share by 10 to 60% of itself, and typically moves a centre by 0.1 eV, or by 0.3 for an early metal's d and 0.7 for a metal's p."}, "notes": ["Our DFT code projects the states on free atoms' orbitals, made orthogonal by Löwdin's method, and our own script averages over energy, so counts and shares are approximate.", "A shell's centre is the mean energy of the middle 80% of its filled states, over all its element's atoms, and its marks are the means around their 10% and 90% points. Its count includes its share of the bonds, so a formally empty shell has one too.", "Energies are from the Fermi level, and states are counted down to −12 eV, or −17 for Ga 4s, Ga 4p and Al 3p. A shell may have gaps between its marks, so its centre is a mean and needn't be a level. Weight in a distant band can pull a mark far out, and the centre too.", "Densities of states are of both spins, and are converged to about 5%, except beside narrow peaks and in dips. Those at the Fermi level are averaged over about 0.1 eV, so beside a steep edge they take in its tail.", "The rest of the states lies in shells that aren't named, such as most elements' outer s, or in no orbital, as between the atoms. Most metals' empty p shells aren't projected on, so their neighbours' counts and shares take in part of that weight."], "structure": {"cell": {"a": 3.655, "c": 10.882}, "sites": [["Cu", "1a", 0, 0, 0], ["Cu", "2e", 0, 0.5, 0.5], ["Cu", "2g", 0, 0, 0.3335], ["Cu", "4i", 0, 0.5, 0.166], ["Ga", "2h", 0.5, 0.5, 0.3329], ["Al", "1c", 0.5, 0.5, 0]], "relaxed_in": "r²SCAN", "starting_structure": "a calculated one from the Alexandria database"}, "values": {"filled_shells": {"Cu 3d": {"electrons_per_atom": 9.7, "centre_eV": -3.47, "lower_mark_eV": -4.8, "upper_mark_eV": -2.3}, "Ga 4s": {"electrons_per_atom": 1.4, "centre_eV": -7.21, "lower_mark_eV": -10.1, "upper_mark_eV": -1.7}, "Ga 4p": {"electrons_per_atom": 2.8, "centre_eV": -4.11, "lower_mark_eV": -7.8, "upper_mark_eV": -0.5}, "Al 3p": {"electrons_per_atom": 2.7, "centre_eV": -4.17, "lower_mark_eV": -7.8, "upper_mark_eV": -0.6}}, "states_at_the_fermi_level_per_eV_per_atom": 0.29, "mean_states_per_eV_per_atom_in_ranges_from_the_fermi_level": {"−1.5 to 0 eV": 0.34, "−0.3 to 0 eV": 0.29, "0 to 0.3 eV": 0.26, "0 to 1.5 eV": 0.24}, "shares_at_the_fermi_level_percent": {"Ga 4p": 29, "Cu 3d": 25, "Al 3p": 14, "Ga 4s": 4, "the rest": 27}, "states_at_the_fermi_level_per_eV_per_atom_of_its_element": {"Cu 3d": 0.099, "Ga 4s": 0.071, "Ga 4p": 0.51, "Al 3p": 0.48}}, "ground_state": {"method": "r²SCAN", "program": "our DFT code", "energy_above_hull_meV_per_atom": 9, "magnetic_order": "none"}, "notes_on_the_results": {"notes": ["Within 1.5 eV of the Fermi level the density of states, per eV and atom and averaged over about 0.1 eV, is highest (0.44) at −1.10 eV. Within 1.5 eV of the Fermi level it is lowest (0.22) at the upper end of that range."]}, "run_times": {"this_property": ["Our DFT code, r²SCAN single point with density of states (12 atoms, 400 k-points, 1,944-point k-mesh for the density of states): 27 s on 16 vCPUs (AMD EPYC)."]}}